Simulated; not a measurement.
{"material": "amorphous Ta₀.₉Nb₀.₁O₂.₁₄N₀.₂₄ on monolayer WSe₂", "family": "amorphous insulators on monolayer channels", "design": {"channel": "WSe2", "host": "Ta", "guest": "Nb", "share": 0.1, "nitrogen": 0.1}, "what": "one periodic stack of amorphous Ta₀.₉Nb₀.₁O₂.₁₄N₀.₂₄ and monolayer WSe₂, with two interfaces", "formula": "Nb4Ta31W12H8N9O78Se24", "method": "A stack is periodic, with one perfect trigonal prismatic sheet of 12 formula units between the two faces of a film of the insulator. The film was melted and quenched alone by the learned potential PET-MAD, with every mass set to 25 u, and four hydrogens on each face, which extra anions balance (two H₂O in an oxide). Restraints kept it within 21 Å, the anions apart, and each hydrogen on an anion near its face. That potential, with D3's dispersion, laid the sheet on the film and set the stack's height. Then r²SCAN+rVV10 relaxed its atoms for up to about eight steps at Γ, and r²SCAN at one other k-point lined up the sheet and the film's middle by the potentials at their atoms. The insulator's edges are medians over 6 cells of the glass alone, which PET-MAD quenched and r²SCAN relaxed. They are from PBE0 with 1/ε∞ of exact exchange, in one snapshot of PET-MAD's zero-point and 300 K vibrations. The sheet is cut from the 2H crystal, as r²SCAN+rVV10 relaxes that. Its edges are the free sheet's in HSE06, each moved as spin–orbit coupling moves r²SCAN's. The code is our DFT code, but for the crystal, the spin–orbit shifts and the glass's ε∞, which are VASP's.", "check_against_measurements": {"summary": "This method failed its check, against 20 barriers for holes by photoemission on MoS₂ and WS₂ of one or more layers. A change of insulator was 1.31 eV off (root mean square), where 0.5 was allowed and predicting no change gives 1.28. The values were 1.0 eV off, and the worst, one each of TiO₂ and ZnO, 2.5 eV. Three changes of channel on silica were 0.95 eV off, against 0.57. Six conduction edges by internal photoemission were from 0.4 eV too low to 1.4 eV too high. These figures are from before hydrogen was tethered to the anions in the melt. The channel's gap, which the barrier for electrons subtracts, is unchecked, as are the density, the permittivity and the bonds.", "properties": {}}, "caveats": ["The barriers rest on the dipoles of the film's faces, which the potential and the assumed amount of hydrogen set, and the standard errors leave that out. The potential feels no long-range field, and nothing keeps a film unpolarised. So a stack's barriers are for the film's middle, between faces whose own can differ by 2 eV. An insulator that is grown on a sheet may meet it quite differently, and its screening of the sheet's gap isn't included.", "A stack has a gap if r²SCAN gives it over 0.3 eV at its one k-point. The others are averaged in, and the mean is unsound if they are the majority.", "By our own rule, a cell is partly crystallised if its cations' strongest Bragg peak is over half a perfect crystal's. Glassy ones have 0.15 to 0.4 of it, and some lie between.", "The hybrid's gaps of these glasses can miss those of real films by about 2 eV either way. Silica's is 9.9 eV against a measured 8.9 (Afanas'ev and Stesmans, 2000).", "The quick quench leaves defects in some films, such as molecules of water, or silicon with under four anions."], "this_stack": {"electron_barrier_ev": 0.568, "hole_barrier_ev": 2.247, "r2scan_gap_at_one_k_point_ev": 1.911}, "mean_of_all_stacks": {"electron_barrier_ev": 0.077, "hole_barrier_ev": 2.743, "percent_with_a_gap": 87.5}, "partly_crystallised": false, "strongest_bragg_peak_of_the_cations": 0.312, "closest_pair_across_without_hydrogen": {"atoms": "Se–O", "angstrom": 3.1}, "hydrogens_on_no_anion": 0, "oxygens_with_two_or_more_hydrogens": 0, "quench_ps": 13.8, "structure_from_learned_potential": {"lattice_angstrom": [[11.424, 0.0, 0.0], [-5.712, 9.894, 0.0], [0.0, 0.0, 28.608]], "sites_fractional": [["W", 0.1598, 0.6765, 0.0491], ["Se", 0.8276, 0.3428, 0.9925], ["Se", 0.8277, 0.3439, 0.1084], ["W", 0.3274, 0.0105, 0.0487], ["Se", 0.9923, 0.676, 0.9913], ["Se", 0.9943, 0.678, 0.1074], ["W", 0.1604, 0.1784, 0.0489], ["Se", 0.8265, 0.8449, 0.9924], ["Se", 0.828, 0.8438, 0.108], ["W", 0.3268, 0.5102, 0.0498], ["Se", 0.9927, 0.1772, 0.9914], ["Se", 0.9949, 0.177, 0.1082], ["W", 0.4932, 0.8431, 0.0495], ["Se", 0.1602, 0.5093, 0.9914], ["Se", 0.1608, 0.5115, 0.108], ["W", 0.4931, 0.3431, 0.0499], ["Se", 0.1603, 0.0107, 0.9906], ["Se", 0.161, 0.012, 0.106], ["W", 0.66, 0.6773, 0.0501], ["Se", 0.3283, 0.3448, 0.9912], ["Se", 0.3263, 0.3431, 0.1078], ["W", 0.8274, 0.0111, 0.0504], ["Se", 0.494, 0.6765, 0.9916], ["Se", 0.4931, 0.6771, 0.108], ["W", 0.6604, 0.1766, 0.0502], ["Se", 0.3272, 0.843, 0.9909], ["Se", 0.3257, 0.8434, 0.1067], ["W", 0.8274, 0.51, 0.0499], ["Se", 0.4955, 0.1781, 0.9915], ["Se", 0.4922, 0.1754, 0.1077], ["W", 0.9936, 0.844, 0.0493], ["Se", 0.6602, 0.5104, 0.9924], ["Se", 0.6605, 0.5101, 0.108], ["W", 0.9945, 0.3434, 0.0502], ["Se", 0.6609, 0.0106, 0.992], ["Se", 0.6592, 0.0093, 0.1082], ["O", 0.0696, 0.5367, 0.6353], ["N", 0.067, 0.8401, 0.3739], ["N", 0.2402, 0.9823, 0.2875], ["Ta", 0.4823, 0.7195, 0.4597], ["O", 0.2943, 0.8285, 0.3992], ["O", 0.1846, 0.155, 0.2206], ["Ta", 0.9675, 0.9872, 0.5565], ["Nb", 0.9151, 0.7297, 0.332], ["Ta", 0.2146, 0.9657, 0.6081], ["O", 0.5118, 0.337, 0.6266], ["O", 0.8836, 0.366, 0.5022], ["Ta", 0.783, 0.5842, 0.8587], ["O", 0.4878, 0.6631, 0.3962], ["O", 0.5301, 0.7748, 0.528], ["O", 0.36, 0.0764, 0.377], ["Ta", 0.8479, 0.1196, 0.6419], ["N", 0.8427, 0.7447, 0.697], ["Ta", 0.5002, 0.511, 0.7968], ["Ta", 0.6749, 0.0216, 0.3315], ["O", 0.8061, 0.4508, 0.5858], ["O", 0.5763, 0.5569, 0.6634], ["O", 0.2428, 0.7981, 0.8364], ["O", 0.1698, 0.567, 0.3586], ["O", 0.1544, 0.3519, 0.3163], ["O", 0.004, 0.6243, 0.7548], ["O", 0.3295, 0.4381, 0.8328], ["N", 0.0797, 0.4666, 0.836], ["O", 0.394, 0.4675, 0.7404], ["O", 0.5693, 0.6838, 0.8042], ["O", 0.8117, 0.6579, 0.7968], ["Ta", 0.4308, 0.4439, 0.6029], ["O", 0.6273, 0.4802, 0.7464], ["N", 0.0549, 0.604, 0.4458], ["O", 0.783, 0.4475, 0.898], ["O", 0.4306, 0.5907, 0.3078], ["O", 0.9438, 0.59, 0.3462], ["O", 0.6377, 0.6876, 0.4755], ["Ta", 0.5935, 0.7276, 0.3419], ["Ta", 0.6786, 0.7324, 0.5386], ["O", 0.2705, 0.2046, 0.4724], ["O", 0.3709, 0.0786, 0.5654], ["O", 0.3665, 0.9172, 0.209], ["Ta", 0.189, 0.0197, 0.3492], ["O", 0.9745, 0.126, 0.5974], ["O", 0.5847, 0.5601, 0.5647], ["O", 0.0216, 0.9328, 0.6232], ["Ta", 0.8896, 0.4157, 0.6388], ["Ta", 0.0809, 0.9776, 0.2441], ["O", 0.6895, 0.8996, 0.3744], ["O", 0.5873, 0.3088, 0.5185], ["O", 0.5069, 0.8919, 0.4498], ["O", 0.1456, 0.0183, 0.5512], ["Nb", 0.1157, 0.5119, 0.4858], ["O", 0.7734, 0.7182, 0.8945], ["N", 0.0431, 0.0357, 0.3107], ["O", 0.087, 0.1405, 0.6986], ["N", 0.8283, 0.961, 0.677], ["O", 0.1773, 0.1687, 0.3843], ["O", 0.2994, 0.7389, 0.291], ["O", 0.2431, 0.1965, 0.7827], ["O", 0.422, 0.0826, 0.4702], ["O", 0.1679, 0.7942, 0.6002], ["O", 0.0127, 0.9392, 0.7614], ["O", 0.5459, 0.0379, 0.2917], ["O", 0.1344, 0.3525, 0.7512], ["N", 0.7879, 0.4639, 0.6839], ["Ta", 0.1145, 0.6815, 0.3886], ["O", 0.9919, 0.0547, 0.4928], ["O", 0.1785, 0.5079, 0.2414], ["O", 0.194, 0.9808, 0.6819], ["O", 0.3982, 0.9338, 0.738], ["O", 0.8975, 0.2736, 0.6784], ["N", 0.3004, 0.5992, 0.4711], ["O", 0.5506, 0.7697, 0.7117], ["O", 0.9571, 0.776, 0.2721], ["O", 0.6004, 0.4642, 0.8422], ["Ta", 0.251, 0.6587, 0.6015], ["O", 0.4059, 0.8311, 0.5861], ["O", 0.6382, 0.7778, 0.611], ["Ta", 0.396, 0.195, 0.5174], ["Ta", 0.9879, 0.9478, 0.6897], ["Ta", 0.0318, 0.1795, 0.3403], ["O", 0.66, 0.0211, 0.6286], ["Ta", 0.4422, 0.0005, 0.4177], ["Nb", 0.383, 0.7621, 0.7257], ["Ta", 0.6732, 0.7519, 0.6716], ["O", 0.1423, 0.9802, 0.8602], ["O", 0.3968, 0.0157, 0.6408], ["Ta", 0.0973, 0.0591, 0.8095], ["Ta", 0.3903, 0.0663, 0.6994], ["O", 0.7275, 0.6789, 0.3415], ["Ta", 0.3656, 0.9198, 0.2707], ["O", 0.6153, 0.8547, 0.2938], ["O", 0.8544, 0.1447, 0.3168], ["O", 0.1237, 0.8873, 0.1971], ["O", 0.2652, 0.6515, 0.7695], ["O", 0.9661, 0.1597, 0.4023], ["Ta", 0.1034, 0.6313, 0.8114], ["Ta", 0.5917, 0.9387, 0.5693], ["O", 0.6055, 0.0812, 0.3818], ["Ta", 0.2502, 0.5483, 0.3033], ["Ta", 0.5901, 0.3788, 0.6866], ["Ta", 0.2523, 0.3042, 0.7127], ["Ta", 0.1052, 0.1862, 0.4498], ["O", 0.3449, 0.5632, 0.598], ["Nb", 0.8349, 0.6075, 0.7357], ["O", 0.382, 0.2372, 0.709], ["O", 0.2978, 0.7104, 0.6709], ["Ta", 0.7456, 0.3023, 0.5423], ["O", 0.6322, 0.0977, 0.5391], ["O", 0.7634, 0.9429, 0.5487], ["O", 0.2867, 0.3634, 0.652], ["O", 0.1075, 0.3375, 0.4715], ["O", 0.8332, 0.2569, 0.5956], ["Ta", 0.1469, 0.3586, 0.8153], ["O", 0.5771, 0.2063, 0.701], ["O", 0.1429, 0.5825, 0.5474], ["O", 0.9134, 0.9515, 0.2193], ["O", 0.3549, 0.3186, 0.5556], ["O", 0.0287, 0.1665, 0.8342], ["O", 0.9756, 0.6422, 0.8507], ["O", 0.8669, 0.7948, 0.5468], ["H", 0.2365, 0.1991, 0.1932], ["H", 0.1874, 0.579, 0.2211], ["H", 0.8237, 0.8866, 0.2287], ["H", 0.2119, 0.891, 0.1953], ["H", 0.2164, 0.853, 0.8542], ["H", 0.7158, 0.7518, 0.8836], ["H", 0.8647, 0.4433, 0.9014], ["H", 0.1536, 0.0049, 0.8929]]}, "structure_after_r2scan": {"lattice_angstrom": [[11.424, 0.0, 0.0], [-5.712, 9.894, 0.0], [0.0, 0.0, 28.608]], "sites_fractional": [["W", 0.2322, 0.7485, 0.0425], ["Se", 0.8985, 0.4149, 0.9844], ["Se", 0.8988, 0.4145, 0.1014], ["W", 0.3996, 0.0815, 0.0426], ["Se", 0.0643, 0.7475, 0.9841], ["Se", 0.0658, 0.7471, 0.1013], ["W", 0.2316, 0.2485, 0.0428], ["Se", 0.9001, 0.9168, 0.9854], ["Se", 0.9001, 0.9157, 0.1019], ["W", 0.3992, 0.5819, 0.0428], ["Se", 0.0648, 0.2481, 0.9844], ["Se", 0.0659, 0.2493, 0.1015], ["W", 0.5655, 0.9151, 0.0427], ["Se", 0.2321, 0.5813, 0.9842], ["Se", 0.232, 0.5819, 0.101], ["W", 0.5643, 0.4134, 0.0433], ["Se", 0.2314, 0.0809, 0.9846], ["Se", 0.2327, 0.0817, 0.1011], ["W", 0.7334, 0.749, 0.0435], ["Se", 0.399, 0.4147, 0.9845], ["Se", 0.398, 0.4147, 0.1013], ["W", 0.8991, 0.0823, 0.0434], ["Se", 0.5672, 0.7486, 0.9846], ["Se", 0.5658, 0.7487, 0.1013], ["W", 0.7318, 0.2483, 0.0429], ["Se", 0.3991, 0.915, 0.984], ["Se", 0.3988, 0.9148, 0.1011], ["W", 0.8992, 0.5812, 0.043], ["Se", 0.5659, 0.2486, 0.9844], ["Se", 0.565, 0.2473, 0.1016], ["W", 0.0654, 0.9139, 0.0432], ["Se", 0.731, 0.5802, 0.9859], ["Se", 0.7322, 0.5808, 0.1017], ["W", 0.0652, 0.415, 0.0427], ["Se", 0.7328, 0.0823, 0.9846], ["Se", 0.7313, 0.0814, 0.1015], ["O", 0.0535, 0.5196, 0.6404], ["N", 0.0536, 0.8194, 0.3767], ["N", 0.2101, 0.9615, 0.2884], ["Ta", 0.4709, 0.7038, 0.4604], ["O", 0.276, 0.8024, 0.401], ["O", 0.1302, 0.1414, 0.2334], ["Ta", 0.9612, 0.9706, 0.5564], ["Nb", 0.8986, 0.7126, 0.3344], ["Ta", 0.2081, 0.9468, 0.6104], ["O", 0.4972, 0.3121, 0.631], ["O", 0.8662, 0.3464, 0.5053], ["Ta", 0.769, 0.5981, 0.858], ["O", 0.4679, 0.6375, 0.3981], ["O", 0.5236, 0.7615, 0.5277], ["O", 0.3349, 0.0516, 0.3793], ["Ta", 0.8483, 0.1068, 0.6424], ["N", 0.831, 0.7246, 0.6954], ["Ta", 0.4665, 0.515, 0.7951], ["Ta", 0.6424, 0.9956, 0.3305], ["O", 0.7862, 0.426, 0.5903], ["O", 0.5627, 0.5357, 0.6632], ["O", 0.2243, 0.7638, 0.8432], ["O", 0.1427, 0.5354, 0.3651], ["O", 0.1216, 0.3232, 0.3192], ["O", 0.9805, 0.6088, 0.7564], ["O", 0.2996, 0.4295, 0.8297], ["N", 0.034, 0.435, 0.8336], ["O", 0.3701, 0.4459, 0.7379], ["O", 0.4933, 0.6834, 0.7881], ["O", 0.7912, 0.6575, 0.7948], ["Ta", 0.4239, 0.4266, 0.6055], ["O", 0.6035, 0.4665, 0.7489], ["N", 0.0413, 0.5892, 0.452], ["O", 0.7357, 0.4326, 0.8867], ["O", 0.3994, 0.5626, 0.3103], ["O", 0.9208, 0.5701, 0.3518], ["O", 0.6257, 0.6692, 0.4755], ["Ta", 0.5667, 0.702, 0.3421], ["Ta", 0.6694, 0.7141, 0.5384], ["O", 0.256, 0.1891, 0.4745], ["O", 0.3642, 0.0528, 0.5687], ["O", 0.3121, 0.8605, 0.2125], ["Ta", 0.1656, 0.9979, 0.351], ["O", 0.9713, 0.1132, 0.5963], ["O", 0.5746, 0.5414, 0.5654], ["O", 0.0156, 0.9147, 0.6223], ["Ta", 0.8742, 0.3952, 0.6428], ["Ta", 0.0436, 0.9539, 0.2475], ["O", 0.6572, 0.8759, 0.3742], ["O", 0.5665, 0.2787, 0.5209], ["O", 0.4939, 0.875, 0.4505], ["O", 0.1454, 0.0093, 0.5521], ["Nb", 0.1072, 0.4977, 0.4903], ["O", 0.8013, 0.7501, 0.8939], ["N", 0.0028, 0.9958, 0.3166], ["O", 0.0593, 0.1205, 0.695], ["N", 0.8179, 0.9341, 0.6714], ["O", 0.1565, 0.1508, 0.3848], ["O", 0.2622, 0.7129, 0.3001], ["O", 0.2163, 0.1786, 0.7834], ["O", 0.3924, 0.0513, 0.4728], ["O", 0.1624, 0.7747, 0.604], ["O", 0.9935, 0.925, 0.7609], ["O", 0.5112, 0.0085, 0.2905], ["O", 0.1104, 0.3306, 0.7492], ["N", 0.7642, 0.4365, 0.6882], ["Ta", 0.0927, 0.6565, 0.3925], ["O", 0.983, 0.0376, 0.4935], ["O", 0.1511, 0.4909, 0.2458], ["O", 0.1789, 0.9593, 0.6843], ["O", 0.383, 0.9007, 0.7419], ["O", 0.8848, 0.2538, 0.6814], ["N", 0.2891, 0.5866, 0.4743], ["O", 0.5504, 0.7636, 0.7061], ["O", 0.9458, 0.7485, 0.2743], ["O", 0.5783, 0.5153, 0.8457], ["Ta", 0.2427, 0.6379, 0.6086], ["O", 0.3979, 0.8066, 0.5913], ["O", 0.619, 0.7562, 0.608], ["Ta", 0.3744, 0.1666, 0.5205], ["Ta", 0.9761, 0.924, 0.6891], ["Ta", 0.9984, 0.1495, 0.3429], ["O", 0.6592, 0.0063, 0.6303], ["Ta", 0.4181, 0.9747, 0.4193], ["Nb", 0.3786, 0.7311, 0.7356], ["Ta", 0.6629, 0.7349, 0.6683], ["O", 0.1315, 0.9669, 0.8592], ["O", 0.3865, 0.9955, 0.6459], ["Ta", 0.0725, 0.0396, 0.8109], ["Ta", 0.3741, 0.0373, 0.705], ["O", 0.7097, 0.6664, 0.3394], ["Ta", 0.3277, 0.8865, 0.2734], ["O", 0.5799, 0.8261, 0.2943], ["O", 0.8246, 0.1178, 0.3177], ["O", 0.1083, 0.9016, 0.196], ["O", 0.2311, 0.6229, 0.7721], ["O", 0.9416, 0.1344, 0.4051], ["Ta", 0.0785, 0.61, 0.8129], ["Ta", 0.5831, 0.9172, 0.5728], ["O", 0.5769, 0.0579, 0.381], ["Ta", 0.2189, 0.5195, 0.3078], ["Ta", 0.567, 0.3536, 0.6918], ["Ta", 0.2288, 0.2754, 0.713], ["Ta", 0.0932, 0.1719, 0.4504], ["O", 0.3343, 0.5402, 0.6024], ["Nb", 0.813, 0.5886, 0.7367], ["O", 0.3576, 0.2083, 0.7118], ["O", 0.295, 0.6766, 0.6785], ["Ta", 0.7295, 0.2804, 0.5453], ["O", 0.6236, 0.0768, 0.5423], ["O", 0.7576, 0.9255, 0.5503], ["O", 0.2727, 0.3347, 0.6526], ["O", 0.094, 0.3228, 0.4722], ["O", 0.8272, 0.2408, 0.5982], ["Ta", 0.1135, 0.3369, 0.8132], ["O", 0.555, 0.1823, 0.7096], ["O", 0.1376, 0.5595, 0.5537], ["O", 0.8693, 0.9069, 0.2249], ["O", 0.3468, 0.2981, 0.5587], ["O", 0.0014, 0.1466, 0.8332], ["O", 0.9541, 0.637, 0.8498], ["O", 0.8589, 0.7779, 0.5463], ["H", 0.1894, 0.1905, 0.2079], ["H", 0.158, 0.562, 0.2257], ["H", 0.7771, 0.8402, 0.231], ["H", 0.184, 0.8825, 0.1956], ["H", 0.2022, 0.8246, 0.8592], ["H", 0.7353, 0.7676, 0.9088], ["H", 0.805, 0.408, 0.8886], ["H", 0.1548, 0.9964, 0.8914]]}, "definitions": "The barrier for holes is the channel's valence edge less the insulator's, and that for electrons is the insulator's conduction edge less the channel's. By our own rule, the glass's valence edge passes over one filled level for every 20 anions, which in oxides usually puts it 0.2 to 0.7 eV under the highest, and with nitrogen can put it further. Its conduction edge passes over up to as many empty levels that are spread over fewer than ten atoms.", "run_times": ["r²SCAN and HSE06 on the channel in our DFT code, 2 runs (3 to 12 atoms): 24 to 45 s each on 16 vCPUs (AMD EPYC, Intel Xeon).", "melt, quench and vibrations of the glass with PET-MAD, 6 runs (98 atoms): 1,876 to 2,404 s each on 4 vCPUs (AMD EPYC).", "r²SCAN relaxation of the glass in our DFT code, 6 runs (98 atoms): 237 to 510 s each on 16 vCPUs (AMD EPYC, Intel Xeon).", "levels of the glass in our DFT code, once with HSE06 and twice with dielectric-dependent PBE0, 6 runs (98 atoms): 251 to 741 s each on 16 vCPUs (AMD EPYC, Intel Xeon).", "melt and quench of the film with PET-MAD, 16 runs (130 atoms): 997 to 2,521 s each on 4 vCPUs (AMD EPYC, Intel Xeon).", "relaxation of the sheet on the film with PET-MAD and D3, 16 runs (166 atoms): 310 to 931 s each on 4 vCPUs (AMD EPYC, Intel Xeon).", "r²SCAN+rVV10 relaxation of the stack in our DFT code, 16 runs (166 atoms): 125 to 437 s each on 16 vCPUs (AMD EPYC, Intel Xeon)."]}